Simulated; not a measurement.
{"title": "Ligand exchange on a hydrogen-ended face, on Ge(100)-(2×1), with one H on each dimer atom: InMe₃ binds at Ge–H and loses Me as CH₄", "sort": "ligand exchange on a hydrogen-ended face", "process": "Steps of this sort occur in a precursor's half-cycle of atomic layer deposition. These molecules and this surface are one of many combinations that were calculated for comparison, and need not be a working process.", "equation": "Ge–H* + InMe₃ → Ge–InMe₂* + CH₄", "notation": "A star marks what is bound to the surface. Me is methyl.", "surface": "Ge(100)-(2×1), with one H on each dimer atom", "molecules": ["InMe₃, trimethylindium (TMIn)", "CH₄, methane"], "series": [{"series": "on several surfaces: InMe₃ binds at X–H and loses Me as CH₄", "what_changes": "the surface", "here": "Ge(100)-(2×1), with one H on each dimer atom"}, {"series": "on Ge(100)-(2×1), with one H on each dimer atom: MMe₃ binds at Ge–H and loses Me as CH₄", "what_changes": "the central atom M", "here": "In"}], "method": {"slab": "The slab was cut from the bulk crystal, with 7 atomic layers and an H-capped back. The lowest 2 layers and their H are held. The cell has r²SCAN+rVV10's own lattice constants. For this record DFT relaxed all but the 32 held atoms of the slab's 80 (Ge₅₆H₂₄), in a periodic cell of 11.31 by 11.31 Å at 90° (1.28 nm²) that is 27.5 Å high.", "dft": "Plane-wave PAW DFT in our DFT code, with a cutoff of 510 eV (around which the plane waves fade out), a 2×2 mesh of k-points shifted from Γ by 0.5 and 0.5 of a step, Gaussian smearing of 0.01 eV and a dipole correction. Each gas is one molecule in a box, at the same cutoff. Structures were converged on r²SCAN+rVV10's own forces, to 0.03 eV/Å unless a doubt says otherwise, by our optimiser, in which a learned potential only chooses the next point. Each energy is then a single point with a search for lower electronic states, magnetic ones included. The values in HSE06-D3(BJ), rev-vdW-DF2, RPBE and ωB97M-V are such single points on r²SCAN+rVV10's structures, and not those methods' own minima or saddles. RPBE has no dispersion term, so can put a state that dispersion binds, as it does a large adsorbed molecule, far too high.", "search": "Paths were searched with the potential PET-MAD (PET-MAD-S 1.6, learned from r²SCAN without spin), with D3(BJ) added. From 2 choices of reacting atoms it relaxed 265 poses with the bonds half made, tried to climb from 33 of them to saddles, and drove the bonds from 20 other starts, and found 21 paths, repeats included. A second learned potential made 154 further searches for saddles and relaxed 200 poses of the adsorbed gas. 6 of the lowest paths were then tried in DFT. The record gives one that runs downhill from the gas if there is one, and otherwise the lowest, preferring those without side reactions. Each saddle has a negative curvature in DFT, and was followed down on both sides. A lower path, or another reaction altogether, may exist. Any barrier between the gas and the path's start wasn't searched for in DFT.", "clusters": "A value “on a cluster” is the slab's in ωB97M-V, plus the named method's less ωB97M-V's on C3H19Ge4In, which is cut from each structure around the reacting atoms, with H on its 8 cut bonds. A gas is its own cluster. Those runs are our DFT code's, all-electron and scalar-relativistic, with the functionals in x2c-TZVPPall with added diffuse functions, and with no counterpoise correction. CCSD(T) is on restricted Hartree–Fock orbitals, with a frozen core and frozen natural orbitals, in x2c-TZVPPall, and MP2 adds the step to x2c-QZVPPall with diffuse functions, without extrapolating. Whatever the cluster leaves out, such as most of a molecule's binding by dispersion, stays the hybrid's. As a test of the cut, the change from r²SCAN+rVV10 to ωB97M-V in the barrier differs by 0.04 eV between cluster and slab, or 4% of that value.", "zero_point_terms": "They are harmonic, from the vibrations of 19 atoms at and around the reacting bonds, with all the others held. Each is for r²SCAN+rVV10's own states, and needn't suit a method whose value is between others.", "warnings": "The optimiser's points go through the program's interface for dynamics, which can warn of a trajectory's energy whenever the search jumps to an unrelated structure. A real change of electronic state at a given structure shows against its single point, and is then listed as a doubt."}, "known_errors": ["This sort of step hasn't been checked against measurements. Where 17 of our saddles' energies from the gas were set against experiments, mostly for small molecules on silicon and metals, r²SCAN+rVV10 was off by 0.38 eV on average (70% of their mean size), and too low in 16. On the same structures the error was 0.30 eV (55%) in rev-vdW-DF2, 0.28 eV (51%) in RPBE.", "In 97 random steps of this kind, searched with one potential, a second search with twice the tries found a path more than 0.1 eV lower, or one with no barrier, in 16, where barriers averaged 0.9 eV. Three slower ones hadn't ended, and neither search can find a mechanism that wasn't among its routes.", "On our structures, mostly of non-metals, VASP's single points repeated 133 of r²SCAN+rVV10's barriers to 0.008 eV on average (1% of their mean size), and 159 reaction energies to 0.012 eV (1%). A finer k-mesh moved such values by under 0.01 eV on average (under 1%), and by 0.17 eV at most.", "Energies are electronic ones, extrapolated to no smearing, with no zero-point, thermal or entropy terms and no spin–orbit coupling. They hold for this slab and coverage, and the slab's size wasn't varied for this case."], "reacting_bonds": {"site_and_mechanism": "at a GeH bonded to three Ge, with that group's own hydrogen", "bonds_to_form": ["H74–C86", "In81–Ge50"], "bonds_to_break": ["Ge50–H74", "In81–C86"]}, "outcome": "One saddle was found on the path.", "values": [{"quantity": "barrier", "definition": "The energy of the saddle less that of the path's start.", "eV": {"r²SCAN+rVV10": 0.84, "CCSD(T) on a cluster": 1.11, "HSE06-D3(BJ)": 0.89, "rev-vdW-DF2": 0.78, "RPBE": 0.9, "ωB97M-V": 1.18}, "agreement": "The slab's 4 methods with dispersion span 0.40 eV, or 48% of r²SCAN+rVV10's value.", "zero_point_term_to_add_eV": {"r²SCAN+rVV10": -0.02}}, {"quantity": "saddle's energy from the gas", "definition": "The energy of the saddle less that of the reactants apart. It's negative where the saddle lies below the gas's level.", "eV": {"r²SCAN+rVV10": 0.27, "CCSD(T) on a cluster": 0.49, "HSE06-D3(BJ)": 0.21, "rev-vdW-DF2": 0.31, "RPBE": 1.26, "ωB97M-V": 0.57}, "agreement": "The slab's 4 methods with dispersion agree on the sign, and span 0.36 eV, or 133% of r²SCAN+rVV10's value. RPBE, without dispersion, has the same sign as r²SCAN+rVV10.", "zero_point_term_to_add_eV": {"r²SCAN+rVV10": 0.01}}, {"quantity": "reverse barrier", "definition": "The energy of the saddle less that of the path's end.", "eV": {"r²SCAN+rVV10": 1.93, "CCSD(T) on a cluster": 2.12, "HSE06-D3(BJ)": 2.0, "rev-vdW-DF2": 1.9, "RPBE": 2.19, "ωB97M-V": 2.14}, "agreement": "The slab's 4 methods with dispersion span 0.24 eV, or 12% of r²SCAN+rVV10's value.", "zero_point_term_to_add_eV": {"r²SCAN+rVV10": -0.13}}, {"quantity": "largest rise", "definition": "Each method's own largest rise from one state to a later one, between the reactants and the products, among the states that it calculated. In r²SCAN+rVV10 it's from the path's start to the saddle.", "eV": {"r²SCAN+rVV10": 0.84, "CCSD(T) on a cluster": 1.11, "HSE06-D3(BJ)": 0.89, "rev-vdW-DF2": 0.78, "RPBE": 1.26, "ωB97M-V": 1.18}, "agreement": "The slab's 4 methods with dispersion span 0.40 eV, or 48% of r²SCAN+rVV10's value.", "zero_point_term_to_add_eV": {"r²SCAN+rVV10": -0.02}}, {"quantity": "adsorption energy", "definition": "The energy of the path's start less that of the reactants apart. It's negative where the gas binds, before it reacts. Only places near the reacting sites were searched.", "eV": {"r²SCAN+rVV10": -0.56, "CCSD(T) on a cluster": -0.62, "HSE06-D3(BJ)": -0.69, "rev-vdW-DF2": -0.47, "RPBE": 0.36, "ωB97M-V": -0.6}, "agreement": "The slab's 4 methods with dispersion agree on the sign, and span 0.22 eV, or 39% of r²SCAN+rVV10's value. RPBE, without dispersion, has the opposite sign to r²SCAN+rVV10.", "zero_point_term_to_add_eV": {"r²SCAN+rVV10": 0.03}}, {"quantity": "reaction energy", "definition": "The energy of the products apart less that of the reactants apart. It's negative where the step releases energy. The surface after was relaxed from this path's end, and may not be in its lowest form.", "eV": {"r²SCAN+rVV10": -1.49, "CCSD(T) on a cluster": -1.47, "HSE06-D3(BJ)": -1.64, "rev-vdW-DF2": -1.48, "RPBE": -0.97, "ωB97M-V": -1.41}, "agreement": "The slab's 4 methods with dispersion agree on the sign, and span 0.23 eV, or 15% of r²SCAN+rVV10's value. RPBE, without dispersion, has the same sign as r²SCAN+rVV10.", "zero_point_term_to_add_eV": {"r²SCAN+rVV10": 0.11}}, {"quantity": "reaction energy before anything leaves", "definition": "The energy of the path's end less that of the reactants apart.", "eV": {"r²SCAN+rVV10": -1.66, "CCSD(T) on a cluster": -1.63, "HSE06-D3(BJ)": -1.8, "rev-vdW-DF2": -1.59, "RPBE": -0.93, "ωB97M-V": -1.57}, "agreement": "The slab's 4 methods with dispersion agree on the sign, and span 0.23 eV, or 14% of r²SCAN+rVV10's value. RPBE, without dispersion, has the same sign as r²SCAN+rVV10.", "zero_point_term_to_add_eV": {"r²SCAN+rVV10": 0.14}}, {"quantity": "desorption energy of what leaves", "definition": "The energy of the products apart less that of the path's end. It includes the surface's relaxation afterwards, and no barrier to it was searched for.", "eV": {"r²SCAN+rVV10": 0.16, "CCSD(T) on a cluster": 0.16, "HSE06-D3(BJ)": 0.16, "rev-vdW-DF2": 0.12, "RPBE": -0.04, "ωB97M-V": 0.16}, "agreement": "The slab's 4 methods with dispersion agree on the sign, and span 0.04 eV, or 25% of r²SCAN+rVV10's value. RPBE, without dispersion, has the opposite sign to r²SCAN+rVV10.", "zero_point_term_to_add_eV": {"r²SCAN+rVV10": -0.03}}], "rate_constants": {"about": "log₁₀ of rates in s⁻¹ over one saddle at one site, by harmonic transition-state theory. Each takes its method's energies, and r²SCAN+rVV10's quantum vibrations of the atoms that the zero-point terms cover, with those under 50 cm⁻¹ raised to that. The spread is that of the methods with dispersion. It isn't the whole error, since tunnelling, other paths, anharmonic motion and the other atoms' entropy are left out. None is given where a barrier is too low for the theory, or from a molecule that the method binds by under 3kT. They haven't been checked against measurements, and aren't rates of growth or etching.", "tables": [{"of": "From the gas over the saddle. It's for a free site and an ideal gas at 1 Torr, and holds while adsorbed molecules mostly desorb again. None is given where they would mostly fill the site.", "rates": [{"celsius": 100, "log10_per_second": {"r²SCAN+rVV10": -4.2, "CCSD(T) on a cluster": -7.1, "HSE06-D3(BJ)": -3.3, "rev-vdW-DF2": -4.7, "RPBE": -17.6, "ωB97M-V": -8.3}, "spread_in_decades": 5.0}, {"celsius": 200, "log10_per_second": {"r²SCAN+rVV10": -3.3, "CCSD(T) on a cluster": -5.6, "HSE06-D3(BJ)": -2.6, "rev-vdW-DF2": -3.7, "RPBE": -13.8, "ωB97M-V": -6.5}, "spread_in_decades": 3.9}, {"celsius": 300, "log10_per_second": {"r²SCAN+rVV10": -2.7, "CCSD(T) on a cluster": -4.6, "HSE06-D3(BJ)": -2.1, "rev-vdW-DF2": -3.0, "RPBE": -11.4, "ωB97M-V": -5.3}, "spread_in_decades": 3.2}, {"celsius": 400, "log10_per_second": {"r²SCAN+rVV10": -2.2, "CCSD(T) on a cluster": -3.8, "HSE06-D3(BJ)": -1.7, "rev-vdW-DF2": -2.5, "RPBE": -9.6, "ωB97M-V": -4.4}, "spread_in_decades": 2.7}]}, {"of": "From the path's start over the saddle. The molecule can desorb instead, so this doesn't rank gases by how readily they react.", "rates": [{"celsius": 100, "log10_per_second": {"r²SCAN+rVV10": 1.4, "CCSD(T) on a cluster": -2.3, "HSE06-D3(BJ)": 0.7, "rev-vdW-DF2": 2.3, "RPBE": null, "ωB97M-V": -3.2}, "spread_in_decades": 5.5}, {"celsius": 200, "log10_per_second": {"r²SCAN+rVV10": 3.8, "CCSD(T) on a cluster": 0.8, "HSE06-D3(BJ)": 3.2, "rev-vdW-DF2": 4.4, "RPBE": null, "ωB97M-V": 0.2}, "spread_in_decades": 4.2}, {"celsius": 300, "log10_per_second": {"r²SCAN+rVV10": 5.3, "CCSD(T) on a cluster": 2.9, "HSE06-D3(BJ)": 4.8, "rev-vdW-DF2": 5.8, "RPBE": null, "ωB97M-V": 2.3}, "spread_in_decades": 3.5}, {"celsius": 400, "log10_per_second": {"r²SCAN+rVV10": 6.4, "CCSD(T) on a cluster": 4.3, "HSE06-D3(BJ)": 5.9, "rev-vdW-DF2": 6.8, "RPBE": null, "ωB97M-V": 3.8}, "spread_in_decades": 3.0}]}, {"of": "Backwards from the path's end over the saddle. The molecule can desorb instead, so this doesn't rank gases by how readily they react.", "rates": [{"celsius": 100, "log10_per_second": {"r²SCAN+rVV10": -13.2, "CCSD(T) on a cluster": -15.8, "HSE06-D3(BJ)": -14.2, "rev-vdW-DF2": null, "RPBE": null, "ωB97M-V": -16.1}}, {"celsius": 200, "log10_per_second": {"r²SCAN+rVV10": -8.2, "CCSD(T) on a cluster": -10.2, "HSE06-D3(BJ)": -8.9, "rev-vdW-DF2": null, "RPBE": null, "ωB97M-V": -10.4}}]}]}, "notes": ["A separate search over sites and conformers found no product of this equation alone that lies more than 0.05 eV below this path's."], "states": {"about": "All of these are r²SCAN+rVV10's, unless a key names another method. An atom's number is its place in the cell, and a bonded neighbour is any atom within about 1.3 times the sum of the covalent radii, which at a saddle can be a mere contact. Energies count from the surface before the step, with any arriving gas far away. An imaginary wavenumber is from DFT's curvature along a direction that the optimiser's model gave, so its size is a lower limit. Stiff vibrations are the harmonic ones above 1300 cm⁻¹, of the atoms around the reacting bonds alone. Bader's charges are left out where their basins were doubtful, and on a slab with covalent bonds between like atoms, where their signs can mislead. Löwdin's are on another scale, and are too positive by the electrons that their orbitals miss, as their mean shows. A slab's gap and edges are those of the whole thin slab at its k-points, surface states and underside included, so they aren't the material's own. Those points omit Γ, so they can overstate even the slab's gap, and serve only to compare states. Where a molecule has no bound empty level, its LUMO is a state of its box. The dipole is the whole cell's, and is positive where its positive end is on top.", "in_order": [{"state": "the surface before the step", "is": "a minimum", "lengths_Å": {"Ge50–H74": 1.54}, "stiff_vibrations_per_cm": [2048, 2056], "bonded_neighbours_Å": {"Ge50": "H74 1.54, Ge42 2.45, Ge47 2.45, Ge53 2.50", "H74": "Ge50 1.54"}, "loewdin_charges_e": {"Ge50": 0.1, "H74": -0.02, "mean of all atoms": 0.03}, "gap_eV": {"r²SCAN+rVV10": 1.39, "HSE06-D3(BJ)": 1.79}, "band_edges_from_the_vacuum_eV": {"r²SCAN+rVV10": {"highest_filled": -4.93, "lowest_empty": -3.54}, "HSE06-D3(BJ)": {"highest_filled": -5.11, "lowest_empty": -3.32}}, "dipole_e_Å": -0.01}, {"state": "the arriving gas", "is": "a molecule of InC₃H₉", "lengths_Å": {"In81–C86": 2.17}, "bonded_neighbours_Å": {"In81": "C82 2.17, C86 2.17, C90 2.17", "C86": "H87 1.09, H88 1.09, H89 1.09, In81 2.17"}, "loewdin_charges_e": {"In81": 1.01, "C86": -0.81, "mean of all atoms": 0.03}, "homo_lumo_gap_eV": {"r²SCAN+rVV10": 4.75, "HSE06-D3(BJ)": 5.39}}, {"state": "the path's start", "is": "a minimum", "energy_eV": -0.56, "lengths_Å": {"H74–C86": 3.07, "In81–Ge50": 3.63, "Ge50–H74": 1.56, "In81–C86": 2.17}, "bonded_neighbours_Å": {"Ge50": "H74 1.56, Ge42 2.45, Ge47 2.45, Ge53 2.49", "H74": "Ge50 1.56, In81 2.21", "In81": "C86 2.17, C82 2.18, C90 2.18, H74 2.21", "C86": "H89 1.09, H87 1.09, H88 1.09, In81 2.17"}, "loewdin_charges_e": {"Ge50": 0.14, "H74": -0.07, "In81": 0.9, "C86": -0.8, "mean of all atoms": 0.03}, "gap_eV": {"r²SCAN+rVV10": 1.39, "HSE06-D3(BJ)": 1.79}, "dipole_e_Å": -0.12, "other_bonds_since_the_reactants": "H74–In81 formed"}, {"state": "the saddle", "is": "a saddle", "energy_eV": 0.27, "lengths_Å": {"H74–C86": 1.62, "In81–Ge50": 3.01, "Ge50–H74": 1.83, "In81–C86": 2.38}, "angles_deg": {"Ge50–H74–C86": 172, "In81–C86–H74": 55, "H74–Ge50–In81": 39, "C86–In81–Ge50": 78}, "imaginary_wavenumber_per_cm": 1046, "bonded_neighbours_Å": {"Ge50": "H74 1.83, Ge42 2.46, Ge47 2.46, Ge53 2.52, In81 3.01", "H74": "Ge50 1.83, In81 1.96", "In81": "H74 1.96, C90 2.14, C82 2.14, C86 2.38, Ge50 3.01", "C86": "H89 1.09, H87 1.09, H88 1.10, In81 2.38"}, "loewdin_charges_e": {"Ge50": -0.08, "H74": 0.11, "In81": 0.88, "C86": -0.75, "mean of all atoms": 0.03}, "gap_eV": {"r²SCAN+rVV10": 1.37, "HSE06-D3(BJ)": 1.77}, "dipole_e_Å": 0.26}, {"state": "the path's end", "is": "a minimum", "energy_eV": -1.66, "lengths_Å": {"H74–C86": 1.09, "In81–Ge50": 2.64, "Ge50–H74": 3.41, "In81–C86": 3.23}, "bonded_neighbours_Å": {"Ge50": "Ge47 2.46, Ge42 2.46, Ge53 2.52, In81 2.64", "H74": "C86 1.09", "In81": "C82 2.16, C90 2.16, Ge50 2.64", "C86": "H87 1.09, H89 1.09, H88 1.09, H74 1.09"}, "loewdin_charges_e": {"Ge50": -0.13, "H74": 0.19, "In81": 0.77, "C86": -0.63, "mean of all atoms": 0.03}, "gap_eV": {"r²SCAN+rVV10": 1.37, "HSE06-D3(BJ)": 1.77}, "dipole_e_Å": 0.32}, {"state": "the surface after the step", "is": "a minimum", "lengths_Å": {"In81–Ge50": 2.64}, "bonded_neighbours_Å": {"Ge50": "Ge47 2.46, Ge42 2.46, Ge53 2.52, In81 2.64", "In81": "C90 2.16, C82 2.16, Ge50 2.64"}, "loewdin_charges_e": {"Ge50": -0.14, "In81": 0.79, "mean of all atoms": 0.03}, "gap_eV": {"r²SCAN+rVV10": 1.37, "HSE06-D3(BJ)": 1.77}, "band_edges_from_the_vacuum_eV": {"r²SCAN+rVV10": {"highest_filled": -4.59, "lowest_empty": -3.22}, "HSE06-D3(BJ)": {"highest_filled": -4.77, "lowest_empty": -3.0}}, "dipole_e_Å": 0.23}, {"state": "the leaving gas", "is": "a molecule of CH₄", "lengths_Å": {"H74–C86": 1.09}, "bonded_neighbours_Å": {"H74": "C86 1.09", "C86": "H88 1.09, H87 1.09, H89 1.09, H74 1.09"}, "loewdin_charges_e": {"H74": 0.21, "C86": -0.65, "mean of all atoms": 0.04}, "homo_lumo_gap_eV": {"r²SCAN+rVV10": 9.74, "HSE06-D3(BJ)": 10.18}}]}, "structures": {"about": "Positions in Å of the reacting groups and the atoms that hold them, with the vacuum along +z. The slab is periodic in its plane, so two bonded atoms may be printed a cell apart. The minima and saddles are r²SCAN+rVV10's.", "the path's start": "Ge42 7.14 6.98 14.01; Ge47 9.99 9.83 14.01; Ge50 9.06 7.91 15.21; Ge53 10.82 6.15 15.23; H74 8.76 8.20 16.71; In81 7.61 9.35 18.21; C82 5.66 8.64 17.55; H83 5.62 8.61 16.46; H84 4.88 9.32 17.88; H85 5.45 7.65 17.94; C86 8.67 8.28 19.78; H87 8.48 7.21 19.71; H88 8.33 8.63 20.75; H89 9.74 8.46 19.71; C90 8.34 11.30 17.55; H91 8.37 11.34 16.45; H92 7.67 12.09 17.89; H93 9.34 11.50 17.93", "the saddle": "Ge42 7.18 7.00 14.01; Ge47 9.97 9.79 14.01; Ge50 8.99 7.98 15.36; Ge53 10.77 6.20 15.26; H74 8.91 8.02 17.18; In81 7.57 9.37 17.62; C82 5.63 8.45 17.58; H83 5.33 8.26 16.55; H84 4.90 9.12 18.03; H85 5.66 7.51 18.12; C86 9.00 7.88 18.79; H87 8.76 6.81 18.74; H88 8.66 8.25 19.76; H89 10.08 8.02 18.75; C90 8.52 11.29 17.62; H91 8.64 11.65 16.60; H92 7.91 12.00 18.17; H93 9.51 11.21 18.08", "the path's end": "Ge42 7.18 7.01 13.99; Ge47 9.96 9.79 13.99; Ge50 8.96 8.01 15.36; Ge53 10.74 6.23 15.29; H74 9.55 7.65 18.70; In81 7.76 9.21 17.38; C82 5.89 8.36 18.04; H83 5.25 8.18 17.17; H84 5.38 9.04 18.72; H85 6.06 7.40 18.53; C86 9.36 7.74 19.77; H87 8.96 6.80 20.14; H88 8.65 8.54 19.99; H89 10.30 7.97 20.26; C90 8.60 11.11 18.00; H91 8.77 11.73 17.13; H92 7.92 11.62 18.68; H93 9.55 10.94 18.50"}, "run_times": ["search for the step's paths with the learned potential PET-MAD and D3(BJ) (93 atoms): 1,385 s on 16 vCPUs (Intel Xeon).", "first guesses at the step's saddles with the learned potential PET-MAD and D3(BJ) (93 atoms): 186 s on 16 vCPUs (Intel Xeon).", "searches for saddles and their ends with a learned potential, and not DFT, 3 runs (93 atoms): 14 to 46 s each on one shared H100.", "turning groups about their bonds, with no energies: 3 s on 4 vCPUs (AMD EPYC).", "relaxations with a learned potential, and not DFT, 2 runs (88 to 93 atoms): 17 to 19 s each on one shared H100.", "checks of the proposed structures with the learned potential PET-MAD and D3(BJ), 2 runs (93 atoms): 41 to 122 s each on 8 vCPUs (AMD EPYC).", "r²SCAN+rVV10 relaxation in our DFT code, with the learned potential PET-MAD choosing the steps, 10 runs (80 to 93 atoms): 43 to 377 s each on 16 vCPUs (AMD EPYC, Intel Xeon).", "r²SCAN+rVV10 single point in our DFT code, with a search for lower electronic states, 13 runs (80 to 93 atoms): 141 to 465 s each on 16 vCPUs (AMD EPYC, Intel Xeon).", "r²SCAN+rVV10 relaxation of a molecule in our DFT code, with the learned potential PET-MAD choosing the steps, 3 runs (5 to 13 atoms): 16 to 39 s each on 8 vCPUs (AMD EPYC, Intel Xeon).", "r²SCAN+rVV10 single point of a molecule in our DFT code, with a search for lower electronic states, 3 runs (5 to 13 atoms): 22 to 68 s each on 8 vCPUs (AMD EPYC, Intel Xeon).", "r²SCAN+rVV10 search for saddles and their ends in our DFT code, with the learned potential PET-MAD choosing the steps (93 atoms): 1,795 s on 16 vCPUs (AMD EPYC).", "search for the lowest product with the learned potential PET-MAD and D3(BJ) (93 atoms): 182 s on 16 vCPUs (Intel Xeon).", "rev-vdW-DF2 single point of a molecule in our DFT code, with a search for lower electronic states, 2 runs (5 to 13 atoms): 21 to 30 s each on 8 vCPUs (AMD EPYC).", "RPBE single point of a molecule in our DFT code, with a search for lower electronic states, 2 runs (5 to 13 atoms): 18 to 19 s each on 8 vCPUs (AMD EPYC).", "HSE06-D3(BJ) single point of a molecule in our DFT code, with a search for lower electronic states, 2 runs (5 to 13 atoms): 33 to 39 s each on 8 vCPUs (AMD EPYC, Intel Xeon).", "ωB97M-V single point of a molecule in our DFT code, with a search for lower electronic states, 2 runs (5 to 13 atoms): 53 to 93 s each on 8 vCPUs (AMD EPYC).", "rev-vdW-DF2 single point in our DFT code, with a search for lower electronic states (80 atoms): 61 s on 16 vCPUs (AMD EPYC).", "RPBE single point in our DFT code, with a search for lower electronic states (80 atoms): 61 s on 16 vCPUs (AMD EPYC).", "HSE06-D3(BJ) single point in our DFT code, with a search for lower electronic states (80 atoms): 19 s on one H200.", "ωB97M-V single point in our DFT code, with a search for lower electronic states (80 atoms): 48 s on one H200.", "rev-vdW-DF2 single points on 4 structures in our DFT code, with a search for lower electronic states (93 atoms): 522 s on 16 vCPUs (Intel Xeon).", "RPBE single points on 4 structures in our DFT code, with a search for lower electronic states (93 atoms): 304 s on 16 vCPUs (AMD EPYC).", "HSE06-D3(BJ) single points on 4 structures in our DFT code, with a search for lower electronic states (93 atoms): 126 s on one H100.", "ωB97M-V single points on 4 structures in our DFT code, with a search for lower electronic states (93 atoms): 240 s on one H100.", "r²SCAN+rVV10 force constants by finite differences in our DFT code, 5 runs (80 to 93 atoms): 410 to 6,301 s each on 16 vCPUs (AMD EPYC, Intel Xeon, Intel Xeon 6975P-C).", "r²SCAN+rVV10 force constants by finite differences in our DFT code, 2 runs (5 to 13 atoms): 70 to 418 s each on 8 vCPUs (AMD EPYC).", "single points of a molecule or a capped cluster in HSE06-D3(BJ), ωB97M-V, r²SCAN+rVV10, in a triple-zeta basis, in our DFT code, 7 runs (5 to 27 atoms): 8 to 54 s each on 8 vCPUs (AMD EPYC, Intel Xeon).", "CCSD(T) of a molecule or a capped cluster in a triple-zeta basis, with MP2 in a quadruple-zeta one, in our DFT code (14 atoms): 112 s on 16 vCPUs (Intel Xeon).", "CCSD(T) of a molecule or a capped cluster in a triple-zeta basis, with MP2 in a quadruple-zeta one, in our DFT code, 2 runs (5 to 13 atoms): 11 to 46 s each on 8 vCPUs (Intel Xeon).", "CCSD(T) of a molecule or a capped cluster in a triple-zeta basis, with MP2 in a quadruple-zeta one, in our DFT code, 4 runs (22 to 27 atoms): 78 to 285 s each on 32 vCPUs (AMD EPYC, Intel Xeon)."]}